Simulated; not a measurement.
{"formula": "Mg3RhAg", "space_group": "Cmcm", "property": "orbital make-up of the electronic states", "method": {"name": "r²SCAN, with Löwdin's projections of the states", "program": "our DFT code", "known_error": "In our tests on 61 crystals, our DFT code and VASP agreed within 0.05 eV on a centre and 1 point on a share nine times in ten, but another choice of orbitals often changes a share by 10 to 60% of itself, and typically moves a centre by 0.1 eV, or by 0.3 for an early metal's d and 0.7 for a metal's p."}, "notes": ["Our DFT code projects the states on free atoms' orbitals, made orthogonal by Löwdin's method, and our own script averages over energy, so counts and shares are approximate.", "A shell's centre is the mean energy of the middle 80% of its filled states, over all its element's atoms, and its marks are the means around their 10% and 90% points. Its count includes its share of the bonds, so a formally empty shell has one too.", "Energies are from the Fermi level, and states are counted down to −12 eV. A shell may have gaps between its marks, so its centre is a mean and needn't be a level. Weight in a distant band can pull a mark far out, and the centre too.", "Densities of states are of both spins, and are converged to about 5%, except beside narrow peaks and in dips. Those at the Fermi level are averaged over about 0.1 eV, so beside a steep edge they take in its tail."], "caution": "Some of these results are doubtful; see the notes after them.", "structure": {"cell": {"a": 4.578, "b": 16.389, "c": 4.586}, "sites": [["Mg", "4c", 0, 0.0612, 0.25], ["Mg", "4c", 0, 0.2491, 0.25], ["Mg", "4c", 0, 0.4345, 0.25], ["Rh", "4c", 0, 0.8481, 0.25], ["Ag", "4c", 0, 0.6565, 0.25]], "relaxed_in": "r²SCAN", "starting_structure": "a calculated one from the Alexandria database"}, "values": {"filled_shells": {"Rh 4d": {"electrons_per_atom": 9.0, "centre_eV": -2.0, "lower_mark_eV": -3.2, "upper_mark_eV": -1.1}, "Ag 4d": {"electrons_per_atom": 9.9, "centre_eV": -5.58, "lower_mark_eV": -5.9, "upper_mark_eV": -4.8}}, "states_at_the_fermi_level_per_eV_per_atom": 0.37, "mean_states_per_eV_per_atom_in_ranges_from_the_fermi_level": {"−1.5 to 0 eV": 0.44, "−0.3 to 0 eV": 0.39, "0 to 0.3 eV": 0.35, "0 to 1.5 eV": 0.32}, "shares_at_the_fermi_level_percent": {"Rh 4d": 30, "Ag 4d": 2, "the rest": 68}, "states_at_the_fermi_level_per_eV_per_atom_of_its_element": {"Rh 4d": 0.55, "Ag 4d": 0.043}}, "ground_state": {"method": "r²SCAN", "program": "our DFT code", "energy_above_hull_meV_per_atom": 36, "magnetic_order": "none"}, "notes_on_the_results": {"notes": ["Within 1.5 eV of the Fermi level the density of states, per eV and atom and averaged over about 0.1 eV, is highest (1.00) at the lower end of that range. Within 1.5 eV of the Fermi level it is lowest (0.26) at the upper end of that range.", "The rest of the states lies in shells that aren't named, such as most elements' outer s, or in no orbital, as between the atoms. At the Fermi level it is so large that the named shells are a poor description. Most metals' empty p shells aren't projected on, so their neighbours' counts and shares take in part of that weight."]}, "run_times": {"this_property": ["Our DFT code, r²SCAN single point with density of states (10 atoms, 8×8×8 k-mesh, 3,150-point k-mesh for the density of states): 33 s on 16 vCPUs (AMD EPYC)."]}}